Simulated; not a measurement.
{"formula": "C24H20N2O6", "space_group": "P-1", "property": "spin–orbit splittings at the band edges", "method": {"name": "r²SCAN with spin–orbit coupling", "program": "dft", "known_error": "In our tests on 11 semiconductors with no atom heavier than tellurium, r²SCAN's split-off energies were typically 5% under the measured ones (in Carrier and Wei, arXiv:cond-mat/0403409), while its gaps are usually too narrow, and its spin splittings have had only one test against measurement (Sakano et al., arXiv:1205.3005)."}, "notes": ["The bands, and so the gap, were made self-consistent with spin–orbit coupling, with no atom moved.", "The crystal has an inversion, which with time reversal keeps every level twofold, so no band's spins are split.", "Coordinates of k are in the reciprocal axes of the conventional cell.", "The remaining notes are on the crystal's structure and ground state.", "In a crystal of molecules, the gap in r²SCAN+rVV10 was typically 35 to 45% narrower than by G₀W₀ in our tests."], "values": {"r²SCAN_gap_without_the_coupling_eV": 2.58, "r²SCAN_gap_with_the_coupling_eV": 2.58, "valence_top_at": "zone-boundary point k = (0.5, 0, 0.5)", "conduction_bottom_at": "zone-boundary point k = (0, 0, 0.5)", "valence_spin_splitting_meV": 0, "valence_spin_splitting_coefficient_α_eV_Å": 0, "conduction_spin_splitting_meV": 0, "conduction_spin_splitting_coefficient_α_eV_Å": 0}, "structure": {"cell": {"a": 7.795, "b": 8.132, "c": 8.283, "alpha": 86.31, "beta": 82.23, "gamma": 65.75}, "sites": [["C", "2i", 0.0122, 0.3046, 0.1116], ["C", "2i", 0.0348, 0.5748, 0.7581], ["C", "2i", 0.0904, 0.9878, 0.4505], ["C", "2i", 0.1181, 0.7633, 0.9197], ["C", "2i", 0.174, 0.8546, 0.3314], ["C", "2i", 0.1849, 0.0973, 0.4709], ["C", "2i", 0.2093, 0.5269, 0.6618], ["C", "2i", 0.1983, 0.2507, 0.0143], ["C", "2i", 0.2918, 0.714, 0.8255], ["C", "2i", 0.3359, 0.5957, 0.6965], ["C", "2i", 0.344, 0.8354, 0.2414], ["C", "2i", 0.3535, 0.0696, 0.3745], ["H", "2i", 0.08, 0.8558, 0.0196], ["H", "2i", 0.1098, 0.7647, 0.3077], ["H", "2i", 0.129, 0.2042, 0.5597], ["H", "2i", 0.1986, 0.4415, 0.1913], ["H", "2i", 0.2408, 0.4378, 0.5599], ["H", "2i", 0.3716, 0.1037, 0.8365], ["H", "2i", 0.3923, 0.7655, 0.8529], ["H", "2i", 0.4139, 0.7331, 0.1486], ["H", "2i", 0.4289, 0.1537, 0.3869], ["H", "2i", 0.4721, 0.5562, 0.6222], ["O", "2i", 0.0858, 0.4941, 0.2761], ["O", "2i", 0.2345, 0.1354, 0.8982], ["O", "2i", 0.3141, 0.3111, 0.0429], ["N", "2i", 0.4335, 0.9404, 0.2625]], "relaxed_in": "r²SCAN+rVV10", "starting_structure": "a measured one from the Crystallography Open Database"}, "ground_state": {"method": "r²SCAN+rVV10", "program": "dft", "energy_above_hull_meV_per_atom": 188, "magnetic_order": "none"}, "notes_on_the_results": {"notes": ["Without the coupling, neither edge is a threefold level that lies clear of the other bands, so no split-off energy is given.", "The remaining notes are on the crystal's structure and ground state.", "Its volume ends 6% smaller than in the measured structure from which it began. The calculation leaves out thermal and zero-point expansion."]}, "run_times": {"this_property": ["r²SCAN single point, 2 runs (52 atoms): 9 s (3×3×3 k-mesh) and 16 s (96 k-points) on 16 vCPUs (AMD EPYC).", "r²SCAN single point with band energies, 3 runs (52 atoms, 3×3×3 k-mesh): from 10 s (bands at 15 k-points) to 19 s (bands at 83 k-points) on 16 vCPUs (AMD EPYC), summing to 42 s.", "r²SCAN+SOC single point with band energies (52 atoms, 3×3×3 k-mesh, with a search for the band edges over many further k-points): 24 s on 16 vCPUs (AMD EPYC).", "Together these used 24 vCPU-minutes."]}}